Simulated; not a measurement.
{"formula": "TlIn2TiI6", "space_group": "P1", "property": "band gap", "method": {"name": "HSE06, without phonons or spin–orbit coupling, but for the values that name the coupling", "program": "dft", "known_error": "In our tests on 44 magnetic insulators of 3d metals, HSE06 missed the measured gap, mostly an edge of absorption, by 0.7 eV on average, and was usually too wide."}, "notes": ["The least direct gap is taken within one spin.", "HSE06's band edges were sought on its k-mesh, at points where the ground state's bands lie at or near their edges, and where its own levels pointed to a narrower gap. So a place that symmetry doesn't fix is usually taken from those bands, and is only rough.", "HSE06 can hold up moments and open a false gap in a compound that is really a metal, as many with one d electron or a mixed valence are.", "That is with the moments along c, and is only an estimate, since a magnet's band edges may be other states in the two methods.", "Coordinates of k are in the reciprocal axes of the conventional cell.", "The remaining notes are on the crystal's structure and ground state.", "r²SCAN+U+rVV10 can choose the wrong magnetic order, or give one to a crystal that really has none.", "A U can give moments to a compound with one d electron that really has none, as it does the metal SrVO₃, and VO₂, whose ions really pair.", "With a U, an order of the d orbitals can distort a crystal far more than it really does."], "caution": "The crystal's structure or ground state is in some doubt; see the notes after the results.", "values": {"band_gap_eV": 1.82, "gap_type": "indirect", "valence_top_at": "near k = (0.2, 0.44, −0.28)", "conduction_bottom_at": "zone-boundary point k = (0.5, 0.5, 0.5)", "least_direct_gap_eV": 1.89, "least_direct_gap_at": "near k = (0.33, 0.33, 0.33)", "band_gap_with_spin_orbit_eV": 1.77, "sizes_of_the_largest_moments_within_atomic_spheres_μB": {"Ti": 0.93}}, "structure": {"cell": {"a": 8.25, "b": 8.256, "c": 8.295, "alpha": 61.27, "beta": 61.59, "gamma": 61.34}, "sites": [["Tl", "1a", 0, 0, 0], ["In", "1a", 0.2789, 0.2773, 0.2752], ["In", "1a", 0.8009, 0.7964, 0.8011], ["Ti", "1a", 0.4893, 0.4897, 0.4919], ["I", "1a", 0.1427, 0.6834, 0.3903], ["I", "1a", 0.2714, 0.6137, 0.8232], ["I", "1a", 0.3871, 0.1438, 0.6858], ["I", "1a", 0.6156, 0.8175, 0.2764], ["I", "1a", 0.6831, 0.3855, 0.1463], ["I", "1a", 0.8217, 0.2706, 0.6149]], "relaxed_in": "r²SCAN+U+rVV10 (U = 1.4 eV on Ti)", "starting_structure": "a calculated one from the Alexandria database"}, "ground_state": {"method": "r²SCAN+U+rVV10", "program": "dft", "energy_above_hull_meV_per_atom": 79, "band_gap_eV": 1.12, "band_gap_with_spin_orbit_eV": 1.06, "magnetic_order": "ferromagnetic", "kind_of_order_is_decided_in_this_method": false}, "notes_on_the_results": {"notes": ["Both edges belong to the majority spin.", "The gap with spin–orbit coupling is HSE06's, less the 0.05 eV that the coupling takes from the gap in r²SCAN+U+rVV10 on this structure.", "The remaining notes are on the crystal's structure and ground state.", "The crystal's structure is within 0.1 Å of space group R3.", "The crystal's relaxation began in space group R3 with 10 atoms in the primitive cell, and didn't keep that symmetry.", "The magnetic order is undecided, since the lowest states are too close to rank with confidence. The spins lie 8.2 Å or more apart and hardly couple, so they would be paramagnetic at all but the lowest temperatures."]}, "run_times": {"this_property": ["HSE06 single point with band energies (10 atoms, 3×3×3 k-mesh, bands at 10 k-points, spin-polarised): 4.5 min on 16 vCPUs (Intel Xeon)."]}}